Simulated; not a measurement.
{"series": "Binding of I⁻, to give Au(I) with n × iodide, at a net charge of +1 − n", "what_changes": "the number of ligands, n", "about": "These values are gathered from the members' own records, and the series may have further members that aren't given here. A pair of members is compared in the methods that have both. The methods disagree on it if two put it in opposite orders, each by more than any stated margin, and it's otherwise too close to tell if one is within that margin. Signs are counted likewise. A percentage is null where the mean size is within the margin. Agreement between methods doesn't show that they're right.", "quantities": [{"quantity": "log₁₀ K of binding, with 12 outer waters", "methods_and_checks": ["Single points in def2-TZVPD and SMD water, with any CCSD(T) in a local approximation (DLPNO) and near its basis limit, on B3LYP-D4's structures and vibrations of the lowest forms that a learned potential proposed, at 25 °C. Any CCSD(T) has ωB97M-V's outer waters. All methods share their arrangements, which scatter by about 6 kJ/mol a solute, so small differences between members may be chance. Against 553 binding constants that were measured, or follow from measured constants, ωB97M-V's values with 12 outer waters were 2.5 powers of ten off on average (50% of their mean size), with a mean error of +1.8. The other methods' average misses were: PBE0-D3(BJ) 3.3, r²SCAN-D4 2.9, CCSD(T) 2.5 (on 131). Between like-charged cases that differ only in the ion or the ligand, the 2741 changes were off by 67% of their measured mean size, and 92% of the 1754 of a power of ten or more had the right sign. Within one oxidation state, the 2708 changes were off by 67% of their measured mean size, and 92% of the 1736 of a power of ten or more had the right sign. The check of ωB97M-V, whose marks were 2 powers of ten, 50% and 85%, was missed."], "members": [{"member": "n = 1", "note": "[Au(H₂O)₂]⁺ + I⁻ ⇌ [AuI(H₂O)] + H₂O.", "ωB97M-V": 11.3, "PBE0-D3(BJ)": 10.8, "r²SCAN-D4": 10.3, "CCSD(T)": 13.6}, {"member": "n = 2", "note": "[AuI(H₂O)] + I⁻ ⇌ [AuI₂]⁻ + H₂O.", "ωB97M-V": 10.4, "PBE0-D3(BJ)": 11.0, "r²SCAN-D4": 9.8, "CCSD(T)": 11.7}, {"member": "n = 3", "note": "[AuI₂]⁻ + I⁻ ⇌ [AuI₃]²⁻. Its record lists a doubt.", "ωB97M-V": -4.9, "PBE0-D3(BJ)": -5.8, "r²SCAN-D4": -6.9, "CCSD(T)": -7.0}], "agreement": {"margin": 0.5, "all methods": {"on_each_member's_sign": {"agree": 3, "disagree": 0}, "on_each_pair's_order": {"agree": 2, "disagree": 0, "too_close_to_tell": 1}}, "PBE0-D3(BJ) against ωB97M-V": {"on_each_member's_sign": {"agree": 3, "disagree": 0}, "on_each_pair's_order": {"agree": 2, "disagree": 0, "too_close_to_tell": 1}, "mean_difference": -0.267, "mean_absolute_difference_as_percent_of_the_mean_size": 7.5, "mean_absolute_difference_in_changes_between_members_as_percent_of_their_mean_size": 9.3}, "r²SCAN-D4 against ωB97M-V": {"on_each_member's_sign": {"agree": 3, "disagree": 0}, "on_each_pair's_order": {"agree": 2, "disagree": 0, "too_close_to_tell": 1}, "mean_difference": -1.2, "mean_absolute_difference_as_percent_of_the_mean_size": 13.5, "mean_absolute_difference_in_changes_between_members_as_percent_of_their_mean_size": 8.6}, "CCSD(T) against ωB97M-V": {"on_each_member's_sign": {"agree": 3, "disagree": 0}, "on_each_pair's_order": {"agree": 3, "disagree": 0}, "mean_difference": 0.5, "mean_absolute_difference_as_percent_of_the_mean_size": 21.4, "mean_absolute_difference_in_changes_between_members_as_percent_of_their_mean_size": 27.2}}}, {"quantity": "log₁₀ K of binding, with no outer waters", "methods_and_checks": ["Single points in def2-TZVPD and SMD water, with any CCSD(T) in a local approximation (DLPNO) and near its basis limit, on B3LYP-D4's structures and vibrations of the lowest forms that a learned potential proposed, at 25 °C. Each species' form was chosen by ωB97M-V, allowing for outer waters, and so needn't be its lowest without them, or in another method. Against 553 binding constants that were measured, or follow from measured constants, ωB97M-V's values with no outer waters were 9.3 powers of ten off on average (185% of their mean size), with a mean error of +9.3. The other methods' average misses were: PBE0-D3(BJ) 10.0, r²SCAN-D4 10.1, LC-ωPBE-D3(BJ) 10.4, CCSD(T) 9.1 (on 188). Between like-charged cases that differ only in the ion or the ligand, the 2741 changes were off by 121% of their measured mean size, and 93% of the 1754 of a power of ten or more had the right sign. Within one oxidation state, the 2708 changes were off by 120% of their measured mean size, and 93% of the 1736 of a power of ten or more had the right sign. The check of ωB97M-V, whose marks were 2 powers of ten, 50% and 85%, was missed."], "members": [{"member": "n = 1", "note": "[Au(H₂O)₂]⁺ + I⁻ ⇌ [AuI(H₂O)] + H₂O.", "ωB97M-V": 19.1, "PBE0-D3(BJ)": 20.7, "r²SCAN-D4": 20.1, "LC-ωPBE-D3(BJ)": 19.2, "CCSD(T)": 21.5}, {"member": "n = 2", "note": "[AuI(H₂O)] + I⁻ ⇌ [AuI₂]⁻ + H₂O.", "ωB97M-V": 14.1, "PBE0-D3(BJ)": 15.5, "r²SCAN-D4": 14.7, "LC-ωPBE-D3(BJ)": 14.7, "CCSD(T)": 15.4}, {"member": "n = 3", "note": "[AuI₂]⁻ + I⁻ ⇌ [AuI₃]²⁻. Its record lists a doubt.", "ωB97M-V": -4.8, "PBE0-D3(BJ)": -5.3, "r²SCAN-D4": -5.7, "LC-ωPBE-D3(BJ)": -5.2, "CCSD(T)": -6.9}], "agreement": {"margin": 0.5, "all methods": {"on_each_member's_sign": {"agree": 3, "disagree": 0}, "on_each_pair's_order": {"agree": 3, "disagree": 0}}, "PBE0-D3(BJ) against ωB97M-V": {"on_each_member's_sign": {"agree": 3, "disagree": 0}, "on_each_pair's_order": {"agree": 3, "disagree": 0}, "mean_difference": 0.833, "mean_absolute_difference_as_percent_of_the_mean_size": 9.2, "mean_absolute_difference_in_changes_between_members_as_percent_of_their_mean_size": 8.8}, "r²SCAN-D4 against ωB97M-V": {"on_each_member's_sign": {"agree": 3, "disagree": 0}, "on_each_pair's_order": {"agree": 3, "disagree": 0}, "mean_difference": 0.233, "mean_absolute_difference_as_percent_of_the_mean_size": 6.6, "mean_absolute_difference_in_changes_between_members_as_percent_of_their_mean_size": 7.9}, "LC-ωPBE-D3(BJ) against ωB97M-V": {"on_each_member's_sign": {"agree": 3, "disagree": 0}, "on_each_pair's_order": {"agree": 3, "disagree": 0}, "mean_difference": 0.1, "mean_absolute_difference_as_percent_of_the_mean_size": 2.9, "mean_absolute_difference_in_changes_between_members_as_percent_of_their_mean_size": 4.2}, "CCSD(T) against ωB97M-V": {"on_each_member's_sign": {"agree": 3, "disagree": 0}, "on_each_pair's_order": {"agree": 3, "disagree": 0}, "mean_difference": 0.533, "mean_absolute_difference_as_percent_of_the_mean_size": 15.3, "mean_absolute_difference_in_changes_between_members_as_percent_of_their_mean_size": 18.8}}}, {"quantity": "the product's shortest bond from the centre to that ligand, in Å", "methods_and_checks": ["B3LYP-D4 in C-PCM water, with no outer waters. Each species' form was chosen by ωB97M-V, allowing for outer waters, and so needn't be its lowest without them, or in another method."], "members": [{"member": "n = 1", "note": "In [AuI(H₂O)].", "B3LYP-D4": 2.568}, {"member": "n = 2", "note": "In [AuI₂]⁻.", "B3LYP-D4": 2.627}, {"member": "n = 3", "note": "In [AuI₃]²⁻.", "B3LYP-D4": 2.75}]}]}